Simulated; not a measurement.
{"formula": "Na5AgO4", "space_group": "C2/m", "property": "refractive index and optical absorption", "method": {"name": "r²SCAN by independent particles, moved to HSE06's gap, without excitons, local fields, phonons or spin–orbit coupling", "program": "dft", "known_error": "In our tests on 54 crystals with direct gaps over 1.2 eV, it missed the refractive index measured below the gap by 3% on average, while Abbe numbers were about a quarter too high, and absorption near the edge was often only half the measured."}, "notes": ["If this gap lies between the filled and the empty d levels of Ag, excitations within that shell can absorb light far below it.", "The onsets share the error of HSE06's gap. In our one test on a compound with trivalent Cu, Ag or Au, the mixed-valent AgO, HSE06's gap was a few tenths of an eV narrower than the measured one, though it often overstates other metals' gaps between d levels.", "Coordinates of k are in the reciprocal axes of the conventional cell.", "The remaining notes are on the crystal's structure and ground state.", "In our tests on oxides and fluorides of Cu or Ag that is beyond divalent, the gap in r²SCAN was typically 45 to 65% narrower than HSE06's, which may itself be too wide."], "structure": {"cell": {"a": 5.475, "b": 10.263, "c": 5.478, "beta": 108.43}, "sites": [["Na", "2a", 0, 0, 0], ["Na", "4g", 0, 0.295, 0], ["Na", "4h", 0, 0.1913, 0.5], ["Ag", "2d", 0, 0.5, 0.5], ["O", "8j", 0.2225, 0.3607, 0.7325]], "relaxed_in": "r²SCAN", "starting_structure": "a calculated one, made by putting other elements into a structure from the Materials Project or the Crystallography Open Database and relaxing it with the learned potential PET-OMat"}, "values": {"refractive_index_at_long_wavelengths": 1.9, "electronic_permittivity": 3.61, "refractive_index_at_589_nm": 2.03, "refractive_index_at_589_nm_by_polarisation": {"at 34° from a": 1.7, "along b": 2.16, "at 53° from c": 2.2}, "birefringence_at_long_wavelengths": 0.383, "birefringence_at_589_nm": 0.501, "abbe_number": 8.0, "onset_of_direct_absorption_at_1_per_μm_eV": 2.99, "onset_above_band_gap_eV": 0.22, "onset_of_direct_absorption_at_10_per_μm_eV": 3.32, "direct_absorption_at_589_nm_per_μm": 0, "efficiency_of_an_ideal_solar_cell_0.5_μm_thick_by_direct_absorption_percent": 4.5}, "ground_state": {"method": "r²SCAN", "program": "dft", "energy_above_hull_meV_per_atom": 0, "magnetic_order": "none"}, "notes_on_the_results": {"notes": ["Every transition is moved up by 1.22 eV, which makes the least direct gap 2.84 eV, as in HSE06. The band gap in HSE06 is 2.78 eV, and without phonons nothing is absorbed between the two.", "The transition across r²SCAN's least direct gap, at the zone-boundary point k = (0, 1, 0.5), is forbidden or nearly so: its Kane energy 2|p|²/m is under 0.01 eV. The first transition at that point whose mean Kane energy is 1 eV or more lies 1.07 eV higher.", "Some polarisation reaches 1 per μm at 2.95 eV, and at 3.06 eV all of them do, a spread of 0.11 eV. The first polarisation lies at 36° from c and the last along b, 90° apart.", "Up to 10 eV, the mean ε₂, smoothed by 0.1 eV, has peaks of 4.0 at 3.8 eV, 8.3 at 5.1 eV, 1.8 at 6.6 eV and 1.6 at 8.5 eV.", "Sunlight (AM1.5G) offers 3.3 mA/cm² above the band gap of 2.78 eV, of which a film 500 nm thick on a mirror, with no reflection at its front, absorbs 2.0 by direct transitions. With only the radiative loss of a perfect absorber with that gap, a film's efficiency would be 4.5%.", "In hindsight, the test on AgO probably shows no error of HSE06's."]}, "run_times": {"this_property": ["HSE06 single point with band energies (10 atoms, 80 k-points, bands at 5 k-points): 16 s on 16 vCPUs (AMD EPYC).", "r²SCAN single point with independent-particle optics (10 atoms, 5×5×5 k-mesh, 76 bands, k·p interpolation between the k-points): 52 s on 4 vCPUs (Intel Xeon).", "r²SCAN single point with independent-particle optics (10 atoms, 5×5×5 k-mesh, 1 k-point for the optics, 16 empty bands): 15 s on 4 vCPUs (Intel Xeon).", "Together these used 8.7 vCPU-minutes."]}}